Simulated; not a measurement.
{"formula": "Mg2SiO4", "space_group": "Imma", "property": "Seebeck coefficient against doping and temperature", "of": {"carriers": "electrons"}, "method": {"name": "Boltzmann equation at a constant relaxation time, on HSE06's bands with spin–orbit coupling, as our own script fitted them to its levels and r²SCAN's", "program": "The DFT code and BoltzTraP2 26.3.1"}, "notes": ["BoltzTraP2 interpolated the bands from 117 k-points that symmetry leaves distinct, and misses further points near the edges by about 1 meV.", "Each mass is that of one parabolic band with as many electrons and the same conductivity or Seebeck coefficient.", "The values without an axis are for grains of all orientations side by side.", "While one sign of carrier conducts, the coefficient depends on how the relaxation time changes with energy, and not on its length. The second set of values has scattering in proportion to the density of states, which in doped crystals missed measurements by more, nearly always falling short, and sometimes had the wrong sign.", "The highest power factor is sought among the dopings of 10¹⁷ to 10²¹ per cm³ that give the coefficient the carriers' own sign, and leave the Fermi level within 0.5 eV of the gap.", "Doping only moves the Fermi level in the static crystal's bands, which is crude at 10²¹ per cm³. Phonon drag and polarons are left out, and whether the crystal can be so doped or so heated isn't calculated.", "The remaining notes are on the crystal's structure and ground state.", "The measured crystal that matches it was made under high pressure, and may be only metastable at normal pressure.", "A real form can lie above another if it is made at high pressure or temperature. DFT can also misrank two forms, as r²SCAN puts rutile above anatase, and hcp Co above bcc.", "The gap in r²SCAN is typically 20 to 30% too narrow, by our tests."], "caution": "Some of these results are doubtful; see the notes after them.", "structure": {"cell": {"a": 5.7, "b": 11.439, "c": 8.248}, "sites": [["Mg", "4a", 0, 0, 0], ["Mg", "4e", 0, 0.25, 0.0289], ["Mg", "8g", 0.25, 0.6275, 0.25], ["Si", "8h", 0, 0.1198, 0.3831], ["O", "4e", 0, 0.25, 0.2828], ["O", "4e", 0, 0.25, 0.7826], ["O", "8h", 0, 0.0098, 0.2553], ["O", "16j", 0.239, 0.1227, 0.4926]], "relaxed_in": "r²SCAN", "starting_structure": "a measured one from the Crystallography Open Database"}, "values": {"net_doping_per_cm3": [1e+18, 1e+19, 1e+20, 1e+21], "seebeck_coefficient_microvolt_per_K": {"300 K": [-375, -187, -56, null], "600 K": [-465, -271, -104, null], "900 K": [-519, -322, -143, null]}, "seebeck_coefficient_with_scattering_by_density_of_states_microvolt_per_K": {"300 K": [-327, -147, -35, null], "600 K": [-417, -225, -71, null], "900 K": [-469, -274, -103, null]}, "seebeck_coefficient_by_axis_microvolt_per_K": {"a": {"300 K": [-376, -188, -56, null], "600 K": [-465, -271, -104, null], "900 K": [-519, -322, -143, null]}, "b": {"300 K": [-375, -188, -56, null], "600 K": [-465, -271, -105, null], "900 K": [-519, -323, -144, null]}, "c": {"300 K": [-375, -187, -56, null], "600 K": [-465, -271, -104, null], "900 K": [-518, -322, -143, null]}}, "conductivity_over_relaxation_time_1e18_per_ohm_m_s": {"300 K": [0.07, 0.69, 6.6, null], "600 K": [0.068, 0.68, 6.5, null], "900 K": [0.066, 0.66, 6.4, null]}, "conductivity_over_relaxation_time_by_axis_1e18_per_ohm_m_s": {"a": {"300 K": [0.067, 0.67, 6.4, null], "600 K": [0.065, 0.65, 6.3, null], "900 K": [0.064, 0.64, 6.2, null]}, "b": {"300 K": [0.074, 0.74, 7.0, null], "600 K": [0.072, 0.72, 7.0, null], "900 K": [0.071, 0.7, 6.8, null]}, "c": {"300 K": [0.068, 0.68, 6.5, null], "600 K": [0.066, 0.66, 6.4, null], "900 K": [0.065, 0.65, 6.3, null]}}, "fermi_level_above_the_conduction_band_bottom_eV": {"300 K": [-0.05, 0.03, 0.19, null], "600 K": [-0.15, -0.02, 0.18, null], "900 K": [-0.27, -0.09, 0.16, null]}, "conductivity_mass_in_electron_masses": {"300 K": [0.4, 0.41, 0.43, null], "600 K": [0.41, 0.42, 0.43, null], "900 K": [0.42, 0.43, 0.44, null]}, "seebeck_mass_in_electron_masses": {"300 K": [0.4, 0.4, 0.41, null], "600 K": [0.4, 0.4, 0.41, null], "900 K": [0.41, 0.41, 0.41, null]}, "highest_power_factor_over_relaxation_time_1e10_W_per_m_K2_s": {"300 K": 2.6, "600 K": 7.3, "900 K": 13}, "doping_at_that_power_factor_per_cm3": {"300 K": 2e+19, "600 K": 6e+19, "900 K": 1e+20}, "seebeck_coefficient_at_that_power_factor_microvolt_per_K": {"300 K": -131, "600 K": -132, "900 K": -136}, "gap_of_these_bands_eV": 6.63}, "ground_state": {"method": "r²SCAN", "program": "dft", "energy_above_hull_meV_per_atom": 38, "magnetic_order": "none"}, "notes_on_the_results": {"notes": ["The bands are r²SCAN's, corrected by a fit to HSE06's own levels at 36 k-points. Near the edges the fit misses a point that is left out of it by about 2 meV, on average.", "The bands have a gap of 6.63 eV, against a gap of 5.59 eV in r²SCAN with spin–orbit coupling.", "Within 0.3 eV of their bottom, the conduction bands have minima at Γ (one valley).", "A null Seebeck coefficient at one doping is where the Fermi level would lie over 0.5 eV beyond the gap, which wasn't calculated.", "The remaining notes are on the crystal's structure and ground state.", "The crystal lies 38 meV per atom above another structure of this formula, a measured one (COD 9014297) in space group Pnma."], "on_the_method": {"known_error": "In our only tests with gaps over 1 eV in r²SCAN, on three oxides and TiCoSb, whose gaps reach 2.2 eV, it fell short of all 14 measured coefficients, typically by a third."}}, "run_times": {"this_property": ["r²SCAN+SOC single point with band energies, 5 runs (28 atoms, 32 k-points): from 12 s (bands at 6 k-points) to 30 s (bands at 47 k-points) on 16 vCPUs (AMD EPYC), summing to 1.8 min.", "Gaussian-process model of a hybrid's correction to the bands, 3 runs: 1 to 2 s each on 4 vCPUs, summing to 4 s.", "HSE06+SOC single point with band energies, 4 runs (28 atoms, 16 k-points, light settings): from 76 s (bands at 6 k-points) to 1.7 min (bands at 9 k-points) on 32 vCPUs (AMD EPYC), summing to 6.0 min.", "BoltzTraP2, band interpolation and Boltzmann transport (28 atoms, 14 bands, 117 irreducible k-points): 5 s on 4 vCPUs (Intel Xeon).", "BoltzTraP2, band interpolation and search for valleys (28 atoms, 14 bands, 117 irreducible k-points): 2 s on 4 vCPUs (Intel Xeon).", "Together these used 3.7 vCPU-hours."]}}